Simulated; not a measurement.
{"formula": "CaPt4Bi", "space_group": "F-43m", "property": "relaxed structure and formation energy", "method": {"name": "r²SCAN", "program": "dft", "known_error": "On alloys and other crystals with few anions or none in our tests, it missed measured formation enthalpies by 0.05 eV per atom and volumes by 1.5% on average. Its competing phases and elements may have used any of our builds. Put on one zero, their energies agreed within 0.13 meV per atom in nine of ten, but about one magnetic run in fifty ended in another state."}, "notes": ["A learned potential took the relaxation's first steps, and DFT finished it. No distortion of lower symmetry was looked for, except any that an order of spins or orbitals brings, so the crystal may be unstable against one.", "The values with spin–orbit coupling rest on a further run, with no atom moved. All the others leave it out. In our tests on four compounds of Pb, formation energies lay 0.12 eV per atom below measured enthalpies on average without the coupling, and 0.03 below with it.", "The hull is built from a list of measured and predicted phases of these elements, in the same method. Most of those were relaxed by a learned potential and then loosely by DFT, which in a few left the potential's cell as it was.", "In our tests the cohesive energies of 22 transition metals missed by 0.4 eV per atom on average, and a compound carries its elements' errors in proportion.", "Without spin–orbit coupling, which lowers free atoms of Tl, Pb, Bi and Po, the cohesive energy is too high.", "The states at the Fermi level are averaged over about 0.1 eV.", "The formation energy is relative to fcc Ca, fcc Pt and rhombohedral Bi.", "Our list of phases has no other structure of this formula, so none was compared."], "caution": "Some of these results are doubtful; see the notes after them.", "structure": {"cell": {"a": 7.668}, "sites": [["Ca", "4a", 0, 0, 0], ["Pt", "16e", 0.6251, 0.6251, 0.6251], ["Bi", "4c", 0.25, 0.25, 0.25]], "relaxed_in": "r²SCAN", "before_relaxation": {"source": "a calculated one from the Alexandria database", "space_group": "F-43m", "cell": {"a": 7.731}, "sites": [["Ca", "4a", 0, 0, 0], ["Pt", "16e", 0.6251, 0.6251, 0.6251], ["Bi", "4c", 0.25, 0.25, 0.25]]}}, "values": {"formation_energy_eV_per_atom": -0.56, "energy_above_hull_meV_per_atom": 82, "cohesive_energy_eV_per_atom": 5.07, "band_gap_eV": 0.0, "states_at_fermi_level_per_eV_per_atom": 0.79, "unenhanced_sommerfeld_coefficient_mJ_per_K2_per_mol_of_atoms": 1.86, "density_g_per_cm3": 15.16, "volume_Å3_per_atom": 18.79, "magnetic_order": "none", "formation_energy_with_spin_orbit_eV_per_atom": -0.497, "band_gap_with_spin_orbit_eV": 0.0, "states_at_fermi_level_with_spin_orbit_per_eV_per_atom": 0.57, "dimensions_of_bonding": 3, "is_polar": false, "nearest_neighbours_Å": {"Pt–Pt": 2.71, "Ca–Pt": 3.18, "Pt–Bi": 3.18}, "neighbours": {"Ca": "12 Pt at 3.18 Å and 4 Bi at 3.32 Å", "Pt": "6 Pt at 2.71 Å, 3 Ca at 3.18 Å and 3 Bi at 3.18 Å [icosahedron]", "Bi": "12 Pt at 3.18 Å and 4 Ca at 3.32 Å"}, "lowest_mixture_of_other_formulas": [{"formula": "CaPt3", "space_group": "R-3m", "share_of_atoms": 0.667, "formation_energy_eV_per_atom": -0.824, "structure_is_by_analogy": true}, {"formula": "PtBi", "space_group": "P6_3/mmc", "share_of_atoms": 0.333, "formation_energy_eV_per_atom": -0.277, "structure_is_from": "the Materials Project"}], "energy_above_that_mixture_meV_per_atom": 82}, "notes_on_the_results": {"notes": ["No lower state came from starting with parallel spins.", "Spin–orbit coupling's change in the states at the Fermi level is so large that it may come from a sharp peak in the density of states, and is then unreliable."]}, "run_times": {"relaxation_and_ground_state": ["The learned potential PET-MAD, first guess at the structure, which DFT may not use (6 atoms): 10 s on 4 vCPUs (AMD EPYC).", "r²SCAN single point, 5 runs (6 atoms): from 7 s (7×7×7 k-mesh, light settings) to 11 s (9×9×9 k-mesh) on 4 vCPUs (AMD EPYC), summing to 43 s.", "r²SCAN relaxation (6 atoms, 7×7×7 k-mesh, 4 steps): 7 s on 4 vCPUs (AMD EPYC).", "r²SCAN single point with band energies (6 atoms, 432 k-points, bands at 72 k-points): 14 s on 4 vCPUs (AMD EPYC).", "r²SCAN single point with density of states (6 atoms, 6×6×6 k-mesh, 12×12×12 k-mesh for the density of states): 17 s on 4 vCPUs (Intel Xeon).", "r²SCAN+SOC single point with density of states (6 atoms, 6×6×6 k-mesh, 12×12×12 k-mesh for the density of states): 14 s on 16 vCPUs (AMD EPYC).", "Together these used 9.8 vCPU-minutes."]}}